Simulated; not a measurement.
{"formula": "CaCuF6", "space_group": "P-1", "property": "relaxed structure and formation energy", "method": {"name": "r²SCAN", "program": "dft", "known_error": "On oxides and halides in our tests, it missed measured formation enthalpies by 0.07 eV per atom and volumes by 1% on average. Its competing phases and elements may have used any of our builds. Put on one zero, their energies agreed within 0.13 meV per atom in nine of ten, but about one magnetic run in fifty ended in another state."}, "notes": ["A learned potential took the relaxation's first steps, and DFT finished it. No distortion of lower symmetry was looked for, except any that an order of spins or orbitals brings, so the crystal may be unstable against one.", "The hull is built from a list of measured and predicted phases of these elements, in the same method. Most of those were relaxed by a learned potential and then loosely by DFT, which in a few left the potential's cell as it was.", "In our tests the cohesive energies of 22 transition metals missed by 0.4 eV per atom on average, and a compound carries its elements' errors in proportion.", "A label such as F1 counts that element's sites, in the structure's order.", "The formation energy is relative to fcc Ca, fcc Cu and F₂ molecules.", "Its gap is called direct or indirect in the zone of the magnetic cell, which is twice as large as the crystal's primitive cell and folds its bands.", "r²SCAN can choose the wrong magnetic order, or give one to a crystal that really has none."], "caution": "Some of these results are doubtful; see the notes after them.", "structure": {"cell": {"a": 4.408, "b": 5.043, "c": 5.298, "alpha": 96.17, "beta": 113.47, "gamma": 105.85}, "sites": [["Ca", "1a", 0, 0, 0], ["Cu", "1g", 0, 0.5, 0.5], ["F", "2i", 0.1262, 0.6838, 0.2642], ["F", "2i", 0.2224, 0.2672, 0.4718], ["F", "2i", 0.3914, 0.7631, 0.83]], "relaxed_in": "r²SCAN", "before_relaxation": {"source": "a calculated one from the Alexandria database", "space_group": "R-3", "cell": {"a": 5.14, "c": 14.339}, "sites": [["Ca", "3a", 0, 0, 0], ["Cu", "3b", 0, 0, 0.5], ["F", "18f", 0.0197, 0.3021, 0.4244]]}}, "values": {"formation_energy_eV_per_atom": -2.369, "energy_above_hull_meV_per_atom": 60, "cohesive_energy_eV_per_atom": 3.78, "band_gap_eV": 0.59, "gap_is_direct": false, "least_direct_gap_eV": 0.63, "density_g_per_cm3": 3.59, "volume_Å3_per_atom": 12.59, "magnetic_order": "antiferromagnetic", "kind_of_order_is_decided_in_this_method": true, "net_moment_μB_per_formula_unit": 0.0, "dimensions_of_bonding": 3, "is_polar": false, "nearest_neighbours_Å": {"Cu–F": 1.75, "Ca–F": 2.27}, "neighbours": {"Ca": "8 F (6 at 2.27 to 2.37 and 2 at 2.71 Å)", "Cu": "6 F (2 at 1.75, 2 at 1.80 and 2 at 1.91 Å) [CuF₆ octahedron, angles 85 to 95°]", "F1": "1 Cu at 1.80 Å and 1 Ca at 2.27 Å", "F2": "1 Cu at 1.75 Å and 1 Ca at 2.37 Å", "F3": "1 Cu at 1.91 Å and 2 Ca at 2.35 and 2.71 Å"}, "shortest_distances_of_other_pairs_Å": {"Ca–Cu": 3.46}, "lowest_mixture_of_other_formulas": [{"formula": "CuF3", "space_group": "R-3c", "share_of_atoms": 0.5, "formation_energy_eV_per_atom": -1.662, "structure_is_from": "our own calculations"}, {"formula": "CaF2", "space_group": "Fm-3m", "share_of_atoms": 0.375, "formation_energy_eV_per_atom": -4.245, "structure_is_from": "the Materials Project"}, {"formula": "F2", "space_group": "C2/c", "share_of_atoms": 0.125, "formation_energy_eV_per_atom": -0.048, "structure_is_from": "the Materials Project"}], "energy_above_that_mixture_meV_per_atom": 60}, "notes_on_the_results": {"notes": ["The crystal's relaxation began in space group R-3 with 8 atoms in the primitive cell, and didn't keep that symmetry.", "Through its 8 F, Ca shares edges with 2 Ca and 2 Cu, and corners with 4 Cu. Through its 6 F, Cu shares edges with 2 Ca, and corners with 4 Ca.", "No other structure of this formula was found to lie lower.", "The starting structure's symmetry leaves electrons in a partly filled degenerate level, so strains that split it were tried too, and led to this state.", "Without a U, the gap in r²SCAN of a compound with moments on an open d shell can be several times too narrow."]}, "run_times": {"relaxation_and_ground_state": ["The learned potential PET-MAD, first guess at the structure, which DFT may not use (8 atoms): 14 s on 4 vCPUs (Intel Xeon).", "r²SCAN single point, 11 runs: from 7 s (8 atoms, 200 k-points, light settings) to 17 s (8 atoms, 5×5×5 k-mesh, spin-polarised, light settings) on 4 vCPUs (AMD EPYC), summing to 2.2 min.", "r²SCAN single point, 13 runs (spin-polarised): from 7 s (16 atoms, 60 k-points, light settings) to 72 s (32 atoms, 256 k-points) on 16 vCPUs (AMD EPYC), summing to 3.6 min.", "r²SCAN relaxation, 3 runs (8 atoms, spin-polarised): from 11 s (432 k-points, 5 steps) to 62 s (448 k-points, 19 steps) on 16 vCPUs (AMD EPYC), summing to 84 s.", "r²SCAN single point with band energies, 2 runs (16 atoms, 240 k-points, spin-polarised): 31 s (bands at 82 k-points) and 45 s (bands at 330 k-points) on 16 vCPUs (AMD EPYC).", "Together these used 1.8 vCPU-hours."]}}